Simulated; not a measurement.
{"formula": "PbS", "space_group": "Fm-3m", "property": "the electronic and static permittivities, Born charges and optical vibrations at Γ", "method": {"name": "the dielectric response, starting from the crystal as relaxed in r²SCAN", "program": "our DFT code", "run_in": "r²SCAN", "as_run": ["Our DFT code calculated the response to a field and the vibrations at Γ by perturbation theory in r²SCAN, for the relaxed crystal."], "by_quantity": ["birefringence: r²SCAN, of the electrons alone, at long wavelengths; in size", "refractive index: r²SCAN, of the electrons alone, at long wavelengths"], "in_general": "Perturbation theory gives the electronic permittivity and, except in most magnets, the Born charges. Where it can't take the ground state's functional, another stands in. Harmonic vibrations give the ions' part. Against measurements, r²SCAN's electronic permittivity was typically 5% off (HSE06's 2%), at worst 31% high or 66% low, and the top frequency 3%. Across 120 crystals, r²SCAN's static permittivity was typically 4% off below 20, and 21% above. Our DFT code gives the electrons' response and force constants. A repeat uses VASP. Our own scripts take slopes where runs give only forces or Berry phases, impose symmetry and sum rules, find the modes, and apply Gonze and Lee's formulas."}, "notes": ["Our DFT code calculated the response to a field and the vibrations at Γ by perturbation theory in r²SCAN, for the relaxed crystal."], "caution": "Some of these results are doubtful; see the notes after them.", "structure": {"cell": {"a": 5.974}, "sites": [["Pb", "4a", 0, 0, 0], ["S", "4b", 0.5, 0.5, 0.5]], "relaxed_in": "r²SCAN", "starting_structure": "a measured one from the Crystallography Open Database"}, "values": {"electronic_permittivity": 13.96, "static_permittivity": null, "refractive_index": 3.737, "birefringence": 0, "lowest_optical_vibration_at_Γ_in_cm⁻¹": 41, "highest_vibration_at_Γ_without_the_longitudinal_shift_in_cm⁻¹": 41, "highest_vibration_at_Γ_with_the_longitudinal_shift_in_cm⁻¹": 221}, "notes_on_the_results": {"notes": ["Electronic permittivity ε∞, with the ions held: 13.96. Well below the gap and above the vibrations, the mean gives a refractive index of 3.737. In r²SCAN, whose gaps are usually too narrow, the least direct gap is only 0.69 eV, and spin–orbit coupling is left out, so the index and the figures that follow from it may be far off.", "Born charges in e, as means over directions: Pb +4.45, S −4.45.", "The static permittivity is too unsure to count as a result. It rests on a polar vibration so soft, at 41 cm⁻¹, that a small error in the forces would change it by more than a fifth. As calculated, the static permittivity would be 398.", "Optical vibrations at Γ, without the longitudinal shift, in cm⁻¹: 41* (×3). Those marked * are infrared-active. With the field that a long polar wave brings, the highest frequency in any direction is 221 cm⁻¹."], "on_the_method": {"caveats": ["In r²SCAN, whose gaps are usually too narrow, the least direct gap is only 0.69 eV, and spin–orbit coupling is left out, so the index and the figures that follow from it may be far off.", "The static permittivity is too unsure to count as a result. It rests on a polar vibration so soft, at 41 cm⁻¹, that a small error in the forces would change it by more than a fifth."]}}, "run_times": {"this_calculation": ["Our DFT code, r²SCAN DFPT Γ-point phonons, permittivity and Born charges with their ground state (2 atoms, 9×9×9 k-mesh, 12×12×12 k-mesh for the field's response in a reduced basis): 41 s on 4 vCPUs (Intel Xeon).", "Our DFT code, r²SCAN DFPT Γ-point phonons with their ground state (2 atoms, 14×14×14 k-mesh): 39 s on 16 vCPUs (Intel Xeon).", "Together these used 13 vCPU-minutes."]}}